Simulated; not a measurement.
{"material": "amorphous SiO₂/largely crystalline HfO₂ with an oxide layer of 75% Li and 25% Eu", "family": "dipole layers between amorphous silica and largely crystalline hafnia", "design": {"dopant": "Li", "codopant": "Eu", "share": 25}, "added_cations_1e14_per_cm2": {"Eu": 1.81, "Li": 5.44}, "method": "Learned potentials made this structure. NEP89 quenched the two films, and PET-MAD relaxed them, and then, with every mass set to 25 u, melted the middle of the stack at 5000 K, held it at 3200 K for 4.5 ps, cooled it to 1400 K in 9 ps and then to 100 K, and relaxed it. r²SCAN in VASP at 420 eV (PAW, Γ point, dipole correction) then relaxed it for up to 12 steps, towards 0.12 eV/Å. Atoms tagged 0 stayed where the potentials put them, and those tagged 2 moved as one body. A threshold shift is the vacuum step of a blank, which is the same stack with a layer of HfO₂, less this stack's. The learned potential is poor for open 4f shells, so it melted Y in place of Eu, and only the DFT relaxation tells the two apart. There Eu is trivalent, with its 4f electrons held in the core, so their levels are left out of the gap. Our DFT code has no PAW file of Eu, Gd or Yb with 4f in the core, so VASP calculated these cells. The undoped ones are our DFT code's.", "check_against_measurements": "This method missed its check: for six elements, differences between mean shifts were 0.32 V off, where 0.25 was allowed and predicting no change gives 0.44. That supports a large change's direction, and not its size. The other quantities are unchecked. No measured shift was compared for Eu. No measured shift was compared for Li.", "limits": "There is no silicon channel, gate metal or fixed charge, and the layer was put at the interface by hand. The potentials have no explicit long-range electrostatics. PET-MAD's energies favour large dipoles more than r²SCAN's do, so it probably exaggerates differences between layers. The slab's free faces can set its gap. The melt's height is fixed by an assumed volume for each oxide, which the added thickness mostly repeats.", "note": "This is one small glass. Its step scatters from glass to glass by 0.6 to 1.2 V, depending on the layer, so only the mean of many is a prediction. A state's shares are of its weight inside VASP's PAW spheres, and another division would give other shares.", "zero_of_the_shifts": "The blank only adds HfO₂ to HfO₂, which should shift nothing, yet its vacuum step lies 0.26 ± 0.05 V from that of the stack with no layer, for an unknown cause. So the zero of these shifts is unsure by about that much, and those from the blank were mostly more negative than the measured ones.", "threshold_shift_of_all_cells_V": {"mean": -0.708, "standard_error": 0.075, "cells": 128, "mean_from_the_stack_with_no_layer": -0.443}, "r2SCAN": {"vacuum_step_hafnia_less_silica_eV": -0.695, "slab_gap_eV": 3.986, "highest_filled_state_shares": {"O": 0.94, "Si": 0.0, "Hf": 0.06, "Li": 0.0, "Eu": 0.0}, "lowest_empty_state_shares": {"O": 0.19, "Si": 0.0, "Hf": 0.81, "Li": 0.0, "Eu": 0.0}, "threshold_shift_V": -0.701, "largest_force_left_eV_per_angstrom": 0.119, "dopants": {"Eu": {"effective_coordination_number": 5.79, "oxygen_bond_angstrom": 2.357, "share_of_its_oxygens_on_Si": 0.31, "share_of_its_oxygens_on_Hf": 0.92}, "Li": {"effective_coordination_number": 2.85, "oxygen_bond_angstrom": 1.928, "share_of_its_oxygens_on_Si": 0.53, "share_of_its_oxygens_on_Hf": 0.6}}, "Si_O_Si_bridges": 42, "oxygens_on_one_Si": 12, "O_O_bonds": 0}, "structure_from_the_learned_potentials": {"cell_angstrom": [10.5, 10.5, 28.0], "elements": "O O Si O Si O O O O O Si Si O O O O O O O Si O O Si O O O O O Si O O O O Si O Si O Si O O Si O O O Si O O O Si O Si Si Si Si Si O O O O O O O O O Si Si Si Si O Si O Si O O O Hf O O O O O O O Hf Hf O O O O O Hf Hf O O O O O O Hf Hf O O Hf O Hf O O Hf Hf O Hf Hf O O Hf O Hf O O Hf O O O O O O Hf O Hf O O Hf O O O Hf O Hf Hf O O Hf Hf O Li O O O Li Li Eu Eu O O Li O Li Li", "tags": "11101100100001111100010011001010101110101001101101000000001100000111111121221212111222211121221111211111122112211222122221212222112211121122211211111111111111", "positions_angstrom": [[5.694, 0.78, 17.19], [10.265, 4.659, 9.673], [1.295, 0.685, 9.374], [2.556, 7.418, 8.792], [1.668, 1.449, 12.137], [9.441, 9.774, 17.714], [2.048, 0.667, 7.965], [3.734, 3.728, 6.031], [1.316, 9.631, 9.896], [0.396, 8.59, 7.747], [4.088, 7.032, 8.441], [5.14, 9.681, 6.912], [4.251, 5.845, 7.354], [2.091, 1.485, 10.542], [3.971, 10.422, 15.118], [6.358, 4.983, 12.41], [0.207, 7.281, 9.981], [0.212, 5.834, 12.117], [7.866, 5.01, 7.642], [4.957, 4.532, 6.716], [5.914, 10.472, 8.114], [8.297, 10.456, 9.183], [1.022, 4.642, 8.605], [4.654, 8.32, 7.651], [8.657, 1.711, 11.035], [6.498, 8.943, 10.333], [7.579, 8.41, 7.943], [7.849, 2.363, 8.381], [9.162, 0.655, 12.2], [9.134, 9.117, 5.87], [1.36, 10.349, 15.116], [1.551, 3.405, 7.693], [6.866, 4.1, 10.046], [1.189, 8.236, 9.095], [9.063, 1.609, 16.349], [10.038, 5.972, 10.664], [1.674, 2.887, 12.778], [7.139, 3.821, 8.461], [4.262, 4.191, 11.073], [9.204, 5.132, 5.499], [3.409, 5.509, 10.668], [6.347, 9.361, 5.837], [3.873, 10.435, 6.239], [2.279, 5.003, 9.594], [6.929, 9.135, 11.925], [7.524, 7.031, 5.756], [6.955, 7.616, 12.557], [8.496, 9.698, 11.987], [2.306, 0.413, 6.381], [5.968, 10.172, 12.612], [7.704, 5.474, 6.094], [7.001, 9.549, 8.937], [0.225, 5.644, 5.887], [2.143, 3.384, 6.151], [7.676, 8.526, 6.317], [5.615, 3.677, 7.932], [6.231, 4.824, 5.687], [2.024, 1.841, 5.648], [4.532, 6.471, 9.896], [10.369, 1.423, 9.101], [0.423, 7.21, 5.431], [0.58, 5.734, 7.48], [1.295, 9.807, 5.715], [1.266, 4.502, 5.322], [0.193, 8.676, 6.155], [5.847, 3.826, 11.291], [7.563, 6.131, 12.378], [8.778, 1.456, 9.412], [8.456, 6.109, 11.022], [8.067, 1.144, 15.154], [2.8, 0.476, 12.862], [2.672, 10.002, 14.198], [9.289, 6.846, 20.843], [7.715, 10.092, 15.522], [7.54, 9.598, 22.617], [5.792, 8.309, 22.237], [0.163, 6.149, 19.031], [2.294, 4.326, 20.654], [3.946, 0.669, 19.11], [4.044, 1.916, 22.676], [9.626, 4.586, 16.507], [8.682, 1.266, 13.633], [3.018, 1.639, 16.904], [9.296, 3.067, 22.241], [0.541, 0.482, 21.143], [5.798, 4.317, 20.657], [0.545, 1.916, 22.67], [7.519, 8.172, 18.584], [0.751, 0.718, 18.998], [5.763, 2.377, 11.889], [9.29, 8.31, 22.236], [9.415, 7.933, 18.892], [4.037, 9.6, 22.611], [7.541, 7.158, 22.664], [4.931, 5.834, 16.278], [2.59, 8.442, 13.813], [6.708, 2.055, 14.932], [7.879, 2.973, 18.555], [7.541, 5.727, 21.137], [7.083, 9.783, 17.395], [5.438, 8.58, 17.29], [7.42, 6.2, 16.218], [6.169, 6.72, 17.752], [5.549, 3.343, 16.964], [3.97, 4.586, 17.554], [4.039, 7.16, 22.663], [4.042, 4.355, 22.609], [2.213, 2.305, 18.67], [9.399, 1.397, 18.341], [0.537, 9.601, 22.608], [4.04, 5.729, 21.137], [9.386, 6.192, 15.393], [7.662, 5.743, 18.976], [7.546, 1.914, 22.678], [4.042, 0.482, 21.149], [0.543, 4.356, 22.605], [1.454, 6.823, 13.393], [5.795, 9.568, 20.659], [2.292, 6.848, 20.839], [5.796, 3.064, 22.244], [2.294, 1.596, 20.855], [9.719, 7.41, 16.99], [5.791, 6.842, 20.847], [2.12, 4.094, 17.498], [2.289, 9.572, 20.653], [9.294, 4.321, 20.654], [2.294, 3.068, 22.239], [5.795, 1.593, 20.862], [4.654, 1.823, 15.629], [7.496, 0.566, 18.99], [9.292, 1.596, 20.857], [7.543, 0.479, 21.15], [4.11, 3.16, 19.028], [8.288, 5.632, 13.758], [0.886, 5.416, 14.647], [2.29, 8.312, 22.233], [4.36, 6.053, 18.828], [5.905, 2.194, 18.684], [0.541, 5.731, 21.132], [7.546, 4.354, 22.612], [9.286, 9.571, 20.657], [9.266, 4.534, 18.456], [0.291, 9.069, 16.209], [0.542, 7.16, 22.659], [0.458, 4.184, 13.101], [0.113, 3.013, 18.598], [10.459, 7.844, 14.57], [4.345, 3.442, 14.584], [3.386, 3.666, 12.953], [0.94, 4.152, 16.081], [6.239, 4.606, 15.003], [3.574, 9.89, 17.437], [1.76, 8.568, 17.395], [0.265, 0.613, 12.207], [1.953, 7.011, 18.682], [2.846, 6.11, 12.05], [4.681, 0.751, 11.838], [6.654, 1.369, 13.022]]}, "structure_after_r2SCAN": {"cell_angstrom": [10.5, 10.5, 28.0], "elements": "O O Si O Si O O O O O Si Si O O O O O O O Si O O Si O O O O O Si O O O O Si O Si O Si O O Si O O O Si O O O Si O Si Si Si Si Si O O O O O O O O O Si Si Si Si O Si O Si O O O Hf O O O O O O O Hf Hf O O O O O Hf Hf O O O O O O Hf Hf O O Hf O Hf O O Hf Hf O Hf Hf O O Hf O Hf O O Hf O O O O O O Hf O Hf O O Hf O O O Hf O Hf Hf O O Hf Hf O Li O O O Li Li Eu Eu O O Li O Li Li", "tags": "11101100100001111100010011001010101110101001101101000000001100000111111121221212111222211121221111211111122112211222122221212222112211121122211211111111111111", "positions_angstrom": [[5.96, 0.746, 17.019], [10.272, 4.644, 9.671], [1.307, 0.693, 9.369], [2.556, 7.418, 8.792], [1.763, 1.447, 12.088], [9.671, 9.717, 17.606], [2.048, 0.667, 7.965], [3.734, 3.728, 6.031], [1.334, 9.636, 9.886], [0.396, 8.59, 7.747], [4.088, 7.032, 8.441], [5.14, 9.681, 6.912], [4.251, 5.845, 7.354], [2.132, 1.528, 10.485], [4.156, 10.399, 14.986], [6.387, 5.031, 12.362], [0.217, 7.279, 9.967], [0.269, 5.828, 12.083], [7.866, 5.01, 7.642], [4.957, 4.532, 6.716], [5.914, 10.472, 8.114], [8.297, 10.459, 9.166], [1.022, 4.642, 8.605], [4.654, 8.32, 7.651], [8.727, 1.69, 11.015], [6.525, 8.95, 10.342], [7.579, 8.41, 7.943], [7.849, 2.363, 8.381], [9.29, 0.609, 12.133], [9.134, 9.117, 5.87], [1.552, 10.315, 15.05], [1.551, 3.405, 7.693], [6.908, 4.129, 10.034], [1.189, 8.236, 9.095], [9.273, 1.543, 16.25], [10.064, 5.969, 10.65], [1.726, 2.866, 12.771], [7.139, 3.821, 8.461], [4.31, 4.149, 11.014], [9.204, 5.132, 5.499], [3.452, 5.467, 10.633], [6.347, 9.361, 5.837], [3.873, 10.435, 6.239], [2.291, 4.995, 9.583], [7.017, 9.147, 11.917], [7.524, 7.031, 5.756], [7.019, 7.637, 12.56], [8.605, 9.659, 11.927], [2.306, 0.413, 6.381], [6.11, 10.224, 12.614], [7.704, 5.474, 6.094], [7.001, 9.549, 8.937], [0.225, 5.644, 5.887], [2.143, 3.384, 6.151], [7.676, 8.526, 6.317], [5.615, 3.677, 7.932], [6.231, 4.824, 5.687], [2.024, 1.841, 5.648], [4.555, 6.459, 9.878], [10.38, 1.415, 9.06], [0.423, 7.21, 5.431], [0.58, 5.734, 7.48], [1.295, 9.807, 5.715], [1.266, 4.502, 5.322], [0.193, 8.676, 6.155], [5.894, 3.842, 11.273], [7.611, 6.156, 12.336], [8.795, 1.451, 9.387], [8.485, 6.144, 10.974], [8.256, 1.092, 15.072], [2.931, 0.488, 12.768], [2.841, 9.99, 14.091], [9.594, 6.793, 20.663], [7.933, 10.027, 15.41], [7.845, 9.546, 22.437], [6.098, 8.257, 22.057], [0.425, 6.054, 18.856], [2.599, 4.273, 20.474], [4.345, 0.633, 18.962], [4.349, 1.863, 22.496], [9.776, 4.538, 16.332], [8.875, 1.238, 13.565], [3.262, 1.623, 16.813], [9.601, 3.014, 22.061], [0.846, 0.429, 20.963], [6.103, 4.265, 20.477], [0.85, 1.863, 22.49], [7.741, 8.148, 18.459], [1.05, 0.677, 18.829], [5.868, 2.395, 11.873], [9.596, 8.258, 22.056], [9.626, 7.833, 18.748], [4.342, 9.547, 22.431], [7.846, 7.106, 22.484], [5.145, 5.818, 16.204], [2.728, 8.441, 13.669], [6.908, 2.018, 14.831], [8.15, 2.911, 18.437], [7.846, 5.674, 20.957], [7.294, 9.74, 17.279], [5.656, 8.54, 17.186], [7.623, 6.232, 16.124], [6.384, 6.711, 17.671], [5.794, 3.298, 16.854], [4.226, 4.53, 17.442], [4.344, 7.108, 22.483], [4.347, 4.303, 22.429], [2.437, 2.317, 18.534], [9.653, 1.33, 18.218], [0.842, 9.548, 22.428], [4.345, 5.676, 20.957], [9.526, 6.184, 15.287], [7.999, 5.758, 18.819], [7.851, 1.861, 22.498], [4.347, 0.429, 20.969], [0.848, 4.304, 22.425], [1.547, 6.841, 13.31], [6.1, 9.516, 20.479], [2.597, 6.796, 20.659], [6.101, 3.011, 22.064], [2.6, 1.543, 20.675], [9.92, 7.359, 16.854], [6.096, 6.79, 20.667], [2.366, 4.1, 17.375], [2.594, 9.519, 20.473], [9.599, 4.268, 20.474], [2.6, 3.015, 22.059], [6.1, 1.54, 20.682], [4.861, 1.775, 15.521], [7.754, 0.516, 18.84], [9.597, 1.544, 20.677], [7.848, 0.426, 20.97], [4.351, 3.112, 18.897], [8.397, 5.617, 13.66], [1.074, 5.443, 14.571], [2.596, 8.26, 22.053], [4.62, 5.991, 18.727], [6.12, 2.114, 18.547], [0.846, 5.678, 20.952], [7.851, 4.302, 22.432], [9.591, 9.519, 20.477], [9.513, 4.453, 18.296], [0.447, 9.025, 16.092], [0.847, 7.108, 22.479], [0.538, 4.195, 13.078], [0.372, 2.955, 18.402], [10.56, 7.848, 14.433], [4.492, 3.4, 14.527], [3.4, 3.735, 13.001], [1.144, 4.161, 15.978], [6.447, 4.575, 14.9], [3.737, 9.816, 17.326], [1.919, 8.44, 17.22], [0.39, 0.556, 12.117], [2.169, 6.853, 18.433], [2.918, 6.056, 12.026], [4.805, 0.791, 11.848], [6.856, 1.411, 12.945]]}, "run_times": ["melt and quench of 2 cells with the learned potential PET-MAD, 64 runs (158 atoms): 2,385 to 8,023 s each on 4 vCPUs (AMD EPYC, Intel Xeon).", "r²SCAN relaxation in VASP, 128 runs (158 atoms): 841 to 3,343 s each on 16 vCPUs (AMD EPYC, Intel Xeon).", "HSE06 single point in VASP, 4 runs (158 atoms): 1,158 to 1,667 s each on 16 vCPUs (AMD EPYC, Intel Xeon)."]}